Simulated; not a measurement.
{"formula": "CeCuSi", "space_group": "P6_3/mmc", "property": "Bader charges", "method": {"name": "r²SCAN, with Bader's analysis of the density", "program": "our DFT code", "known_error": "In our tests on over 100 crystals, our DFT code's and VASP's mean charges of an element differed by 0.01 e in the median, and by about 0.3 e at most, in perchlorates, where our DFT code's match a calculation with all the electrons."}, "notes": ["A Bader charge is not an oxidation state: in a salt it's usually smaller, and in an alloy it also counts how the atoms share the space.", "Our own script averages the atoms' charges, and gives any maximum of the density on a bond between two like atoms of a non-metal or metalloid to those atoms.", "Electrons between the atoms, as in an electride, count as an atom's unless the density has a maximum there.", "The remaining notes are on the crystal's structure and ground state.", "r²SCAN leaves the 4f electron of trivalent Ce at the Fermi level, which can make an insulator a metal. A partly filled 4f shell has several states in r²SCAN, and a calculation can end in one that is up to 0.1 eV per atom above the lowest.", "r²SCAN can give a metal moments that are too large, or that the real one lacks, and can choose the wrong order."], "caution": "The crystal's structure or ground state is in some doubt; see the notes after the results.", "structure": {"cell": {"a": 4.167, "c": 8.175}, "sites": [["Ce", "2a", 0, 0, 0], ["Cu", "2c", "1/3", "2/3", 0.25], ["Si", "2d", "1/3", "2/3", 0.75]], "relaxed_in": "r²SCAN", "starting_structure": "a measured one from the Crystallography Open Database"}, "values": {"mean_charges_e": {"Ce": 1.53, "Cu": -0.53, "Si": -1.0}, "mean_basin_volumes_Å3": {"Ce": 21.1, "Cu": 17.2, "Si": 23.1}}, "ground_state": {"method": "r²SCAN", "program": "our DFT code", "energy_above_hull_meV_per_atom": 0, "magnetic_order": "ferromagnetic", "kind_of_order_is_decided_in_this_method": false}, "notes_on_the_results": {"notes": ["The remaining notes are on the crystal's structure and ground state.", "Learned potentials relaxed some other structures of this formula and put them higher, and DFT didn't calculate them, so one may still be lower.", "The magnetic order is undecided, since the lowest states are too close to rank with confidence."]}, "run_times": {"this_property": ["Our DFT code, r²SCAN single point with Bader charges (6 atoms, 864 k-points, spin-polarised): 70 s on 4 vCPUs (AMD EPYC)."]}}